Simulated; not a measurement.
{"formula": "Ag2ScInO4", "space_group": "P-3m1", "property": "point defect", "of": {"defect": "In on Sc's site"}, "method": {"name": "HSE06 supercell at one k-point, with the atoms held where r²SCAN left them after a search in PBEsol, and corrected for its size", "program": "VASP 6.6.1, with our DFT code for the band gap and the permittivities, and pydefect 0.10.1 for the correction"}, "notes": ["Charges from +2 to −2 were calculated, in a supercell of 72 atoms whose images lie 9.7 Å apart. There, at one mean-value k-point, away from Γ, VASP relaxed 15 defect structures with PBEsol, and then, with r²SCAN, the best at each charge that the defect held. A relaxation stops, often at its first step in the second functional, once it is predicted to gain under 4 meV more in the first or 8 meV in the second, and that gain is counted. One that runs out of steps may have up to 50 meV left. The size correction (after Kumagai and Oba) uses a static permittivity of 7.9 to 11.8 by axis.", "VASP then ran HSE06 on one of the defect's structures and on the perfect cell, with the atoms held. Those are the states that were stable in r²SCAN or might become so, and the hybrid hasn't tested any other charge. The valence-band top is the perfect cell's highest level, moved by r²SCAN's step from its k-point to the true top, and the gap of 2.2 eV is HSE06's by our DFT code.", "An electron that might trap itself beside it wasn't sought. Only the nearest neighbours are listed, so longer bonds may be left out.", "The remaining notes are on the crystal's structure and ground state.", "r²SCAN puts Cu's and Ag's filled d levels too high, so such a compound's gap is typically 0.8 to 1.5 eV too narrow, and can close."], "values": {"host_band_gap_eV": 2.18, "stable_charges": [0], "transition_levels": []}, "structure": {"cell": {"a": 3.243, "c": 12.524}, "sites": [["Ag", "2d", "1/3", "2/3", 0.246], ["Sc", "1a", 0, 0, 0], ["In", "1b", 0, 0, 0.5], ["O", "2d", "1/3", "2/3", 0.0805], ["O", "2d", "1/3", "2/3", 0.4126]], "relaxed_in": "r²SCAN", "starting_structure": "a calculated one from the Open Quantum Materials Database"}, "ground_state": {"method": "r²SCAN", "program": "our DFT code", "energy_above_hull_meV_per_atom": 3, "magnetic_order": "none"}, "notes_on_the_results": {"notes": ["The defect is neutral at every Fermi level, with no level found in the gap. No positive state was found to be stable in the gap. No negative state was found to be stable in the gap.", "Counting from the valence-band top, the study from r²SCAN's energies, in the same gap, has no level in the gap.", "At a charge of 0, it has 6 O at 2.18 Å, where Sc had 6 O at 2.13 Å."], "on_the_method": {"known_error": "This sort of defect wasn't checked systematically, but donors' levels deeper than 0.1 eV were 0.3 eV from measured ones on average, and anion vacancies' 0.5 eV."}}, "run_times": {"this_property": ["Our DFT code, r²SCAN single point (8 atoms, 98 k-points): 7 s on 4 vCPUs (Intel Xeon).", "Our DFT code, HSE06 single point with band energies (8 atoms, 225 k-points, bands at 2 k-points): 63 s on 16 vCPUs (AMD EPYC).", "Our DFT code, r²SCAN single point with band energies (8 atoms, 225 k-points, bands at 4 k-points): 7 s on 4 vCPUs (Intel Xeon).", "Our DFT code, r²SCAN DFPT Γ-point phonons, permittivity and Born charges with their ground state (8 atoms, 225 k-points, further k-points of its own for the field's response): 25 s on 16 vCPUs (AMD EPYC).", "pydefect, finite-size charge corrections, 12 runs: 2 s each on 4 vCPUs (Intel Xeon), summing to 24 s.", "Its runs, timed or not, include those on the perfect crystal, and the semilocal search for the defect's structures."]}}